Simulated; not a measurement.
{"formula": "Cr2GeS4", "space_group": "Fd-3m", "property": "surface energy and work function", "of": {"face": "(1 1 0)", "termination": "half a plane of Cr, with S at 0.21 Å beneath it as cut"}, "method": {"name": "r²SCAN on a slab", "program": "dft", "known_error": "In our r²SCAN tests on four faces of Fe and Ni, work functions were 0.25 to 1.0 eV too low, and Fe's mean surface energy matched measurement; other magnets' are untested."}, "notes": ["The slab was started in the crystal's magnetic order, and no other was tried at the face.", "The surface stress is rough: in our test on one face of a metal, it went from 0.8 to 1.9 N/m with the mesh and the thickness.", "The moments are sizes, for each element's outermost atoms, however deep those lie. Each is within a sphere whose radius is about 0.4 of its atom's shortest bond, so a change in that bond at the face changes the value by that alone.", "The cut leaves half of one plane on each side, and a face that ends in a whole plane can have very different values.", "The cut breaks 8.0 Cr–S (2.43 Å) and 5.4 Ge–S (2.48 Å) bonds per nm², for the two new faces together.", "The slab is bare and stoichiometric. A learned potential (PET-OMat) chose its cut and starting positions, from which r²SCAN relaxed it. A reconstruction may have been missed, and no other thickness was tried.", "The remaining notes are on the crystal's structure and ground state.", "Without a U, r²SCAN can turn an insulating sulfide or selenide with moments into a metal, as r²SCAN did GaV₄S₈ in our tests, though most such metals had no gap in HSE06 either.", "r²SCAN can give a metal moments that are too large, or that the real one lacks, and can choose the wrong order."], "structure": {"origin_choice": 2, "cell": {"a": 10.28}, "sites": [["Cr", "16c", 0, 0, 0], ["Ge", "8b", 0.375, 0.375, 0.375], ["S", "32e", 0.2356, 0.2356, 0.2356]], "relaxed_in": "r²SCAN", "starting_structure": "a calculated one from the Open Quantum Materials Database", "slab": {"atoms": 42, "thickness_A": 10.9, "surface_cell": {"a": 7.27, "b": 10.28, "gamma": 90.0}}}, "values": {"surface_energy_J_per_m2": 0.6, "work_function_eV": 5.0, "tensile_surface_stress_averaged_over_directions_N_per_m": 1.5, "outer_atoms_move_out_from_slab_middle_A": {"Cr": -0.57}, "moment_within_spheres_of_topmost_atoms_μB": {"Cr": 3.21}, "their_moment_within_spheres_in_the_crystal_μB": {"Cr": 2.9}}, "ground_state": {"method": "r²SCAN", "program": "dft", "energy_above_hull_meV_per_atom": 86, "magnetic_order": "ferromagnetic"}, "notes_on_the_results": {"notes": ["Another cut of this face gives 0.6 J/m², as the mean of its two sides.", "Another cut of this face gives 0.61 J/m², as the mean of its two sides."]}, "run_times": {"this_property": ["The learned potential PET-OMat, first guess at the structure, which DFT may not use (14 atoms): 15 s on 4 vCPUs (AMD EPYC).", "The learned potential PET-OMat, screening and relaxations of candidate slabs, 3 runs (at most 96 atoms): from 2.1 min (1 face) to 6.0 min (7 faces) on 16 vCPUs, summing to 11 min.", "r²SCAN relaxation in a fixed cell, 5 runs (spin-polarised, cell with vacuum): from 78 s to 4.7 min (both of those: 42 atoms, 20 k-points, 7 steps) on 16 vCPUs, summing to 13 min.", "r²SCAN single point, 8 runs (spin-polarised): from 69 s (42 atoms, 48 k-points, cell with vacuum) to 5.0 min (28 atoms, 416 k-points) on 16 vCPUs, summing to 19 min.", "Together these used 12 vCPU-hours.", "These runs were for 5 cuts of its faces together."]}}